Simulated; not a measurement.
{"formula": "InAlO2", "space_group": "R-3m", "property": "Seebeck coefficient against doping and temperature", "of": {"carriers": "electrons"}, "method": {"name": "Boltzmann equation at a constant relaxation time, on HSE06's bands with spin–orbit coupling, as our own script fitted them to its levels and r²SCAN's", "program": "The DFT code and BoltzTraP2 26.3.1", "known_error": "In our tests on 16 doped crystals with gaps under 1 eV in r²SCAN, it missed 66 measured coefficients by 20 μV/K in the median, and nine in ten by under 70."}, "notes": ["BoltzTraP2 interpolated the bands from 528 k-points that symmetry leaves distinct, and misses further points near the edges by about 1 meV.", "The undoped values hang on the gap, and the coefficient above all on the assumption that electrons and holes have the same relaxation time. At 300 K they hold only for a perfect crystal, since a real one's defects can outnumber so few carriers.", "Each mass is that of one parabolic band with as many electrons and the same conductivity or Seebeck coefficient. Those are of the electrons alone, and count the undoped crystal's own among them.", "While one sign of carrier conducts, the coefficient depends on how the relaxation time changes with energy, and not on its length. The second set of values has scattering in proportion to the density of states, which in doped crystals missed measurements by more, nearly always falling short, and sometimes had the wrong sign.", "Doping only moves the Fermi level in the static crystal's bands, which is crude at 10²¹ per cm³. Phonon drag and polarons are left out, and whether the crystal can be so doped or so heated isn't calculated."], "caution": "Some of these results are doubtful; see the notes after them.", "values": {"net_doping_per_cm3": [1e+18, 1e+19, 1e+20, 1e+21], "seebeck_coefficient_microvolt_per_K": {"300 K": [-469, -277, -114, -34], "600 K": [-23, -346, -192, -72], "900 K": [78, -98, -242, -108]}, "seebeck_coefficient_with_scattering_by_density_of_states_microvolt_per_K": {"300 K": [-400, -210, -67, -8], "600 K": [282, -201, -132, -21], "900 K": [244, 201, -134, -45]}, "seebeck_coefficient_by_axis_microvolt_per_K": {"a": {"300 K": [-468, -275, -113, -35], "600 K": [-13, -344, -191, -73], "900 K": [86, -89, -241, -109]}, "c": {"300 K": [-533, -335, -145, -30], "600 K": [-532, -408, -215, -56], "900 K": [-442, -416, -257, -80]}}, "conductivity_over_relaxation_time_1e18_per_ohm_m_s": {"300 K": [0.28, 2.7, 21, 120], "600 K": [0.71, 2.1, 18, 120], "900 K": [3.9, 3.7, 16, 120]}, "conductivity_over_relaxation_time_by_axis_1e18_per_ohm_m_s": {"a": {"300 K": [0.41, 3.9, 30, 170], "600 K": [1.0, 3.0, 25, 170], "900 K": [5.7, 5.4, 22, 170]}, "c": {"300 K": [0.023, 0.24, 2.6, 20], "600 K": [0.044, 0.25, 2.4, 19], "900 K": [0.17, 0.3, 2.2, 17]}}, "undoped_seebeck_coefficient_microvolt_per_K": {"300 K": 207, "600 K": 137, "900 K": 96}, "undoped_seebeck_coefficient_with_scattering_by_density_of_states_microvolt_per_K": {"300 K": 509, "600 K": 332, "900 K": 244}, "undoped_seebeck_coefficient_by_axis_microvolt_per_K": {"a": {"300 K": 217, "600 K": 146, "900 K": 103}, "c": {"300 K": -763, "600 K": -533, "900 K": -443}}, "undoped_conductivity_over_relaxation_time_1e18_per_ohm_m_s": {"300 K": 0.0092, "600 K": 0.78, "900 K": 4.0}, "undoped_conductivity_over_relaxation_time_by_axis_1e18_per_ohm_m_s": {"a": {"300 K": 0.014, "600 K": 1.1, "900 K": 5.9}, "c": {"300 K": 0.00028, "600 K": 0.03, "900 K": 0.16}}, "undoped_carriers_of_each_sign_per_cm3": {"300 K": 1.1e+16, "600 K": 1.1e+18, "900 K": 6.7e+18}, "fermi_level_above_the_conduction_band_bottom_eV": {"300 K": [-0.08, -0.02, 0.06, 0.28], "600 K": [-0.2, -0.11, 0.03, 0.27], "900 K": [-0.24, -0.2, -0.03, 0.25]}, "conductivity_mass_in_electron_masses": {"300 K": [0.1, 0.1, 0.13, 0.23], "600 K": [0.14, 0.14, 0.16, 0.23], "900 K": [0.17, 0.17, 0.18, 0.24]}, "seebeck_mass_in_electron_masses": {"300 K": [0.83, 0.84, 0.91, 1.1], "600 K": [0.93, 0.94, 0.97, 1.2], "900 K": [1.0, 1.0, 1.1, 1.3]}, "highest_power_factor_over_relaxation_time_1e10_W_per_m_K2_s": {"300 K": 29, "600 K": 70, "900 K": 130}, "doping_at_that_power_factor_per_cm3": {"300 K": 5e+19, "600 K": 2e+20, "900 K": 1e+21}, "seebeck_coefficient_at_that_power_factor_microvolt_per_K": {"300 K": -154, "600 K": -148, "900 K": -108}, "gap_of_these_bands_eV": 0.38}, "structure": {"cell": {"a": 2.897, "c": 19.326}, "sites": [["In", "3a", 0, 0, 0], ["Al", "3b", 0, 0, 0.5], ["O", "6c", 0, 0, 0.117]], "relaxed_in": "r²SCAN", "starting_structure": "a calculated one from the Alexandria database"}, "ground_state": {"method": "r²SCAN", "program": "dft", "energy_above_hull_meV_per_atom": 66, "magnetic_order": "none"}, "notes_on_the_results": {"notes": ["The bands are r²SCAN's, corrected by a fit to HSE06's own levels at 76 k-points. Near the edges the fit misses a point that is left out of it by about 1 meV, on average.", "The bands have a gap of 0.38 eV, against a gap of 0.27 eV in r²SCAN with spin–orbit coupling.", "Within 0.3 eV of their bottom, the conduction bands have minima at a point near k = (0.33, 0.34, 0.69) (2 valleys) and at the zone-boundary point k = (0.5, 0, 0.5) (3 valleys, 0.01 eV higher). Here k is in the reciprocal axes of the conventional cell. Valleys with a barrier of under 15 meV between them count as one.", "If the real crystal has a gap, even HSE06 may leave it too narrow or closed, since the structure was relaxed without one, which can move the bonds that set it.", "The undoped crystal's own electrons and holes change the coefficient by 10 μV/K or more up to 10¹⁹ per cm³ at 600 K and up to 10¹⁹ at 900 K, and the second set's often at heavier doping and lower temperature too. Those values, of which some even have their sign reversed, hang on the gap, and on giving electrons and holes the same relaxation time.", "The values without an axis are for grains of all orientations side by side. It can conduct under 5% as well along c as it does at best, so the coefficient there is of little use, and a few carriers of the other sign can set it.", "The highest power factor is sought among the dopings of 10¹⁷ to 10²¹ per cm³ that give the coefficient the carriers' own sign, and leave the Fermi level within 0.5 eV of the gap. At 900 K it is still rising at one of those limits.", "The remaining notes are on the crystal's structure and ground state.", "The ground state's bands, in r²SCAN, touch or overlap only slightly, and that functional can close a real gap."]}, "run_times": {"this_property": ["r²SCAN+SOC single point with band energies, 4 runs (4 atoms, 400 k-points): from 7 s (bands at 28 k-points) to 13 s (bands at 111 k-points) on 4 vCPUs (AMD EPYC), summing to 35 s.", "r²SCAN+SOC single point with band energies, 2 runs (4 atoms, 400 k-points): 7 s (bands at 196 k-points) and 9 s (bands at 258 k-points) on 16 vCPUs (AMD EPYC).", "Gaussian-process model of a hybrid's correction to the bands, 3 runs: 1 to 2 s each on 4 vCPUs (AMD EPYC), summing to 5 s.", "HSE06+SOC single point with band energies, 2 runs (4 atoms, 196 k-points, light settings): 23 s (bands at 28 k-points) and 26 s (bands at 20 k-points) on 16 vCPUs (AMD EPYC).", "BoltzTraP2, band interpolation and Boltzmann transport (4 atoms, 2 bands, 528 irreducible k-points): 10 s on 4 vCPUs (AMD EPYC).", "BoltzTraP2, band interpolation and search for valleys (4 atoms, 2 bands, 528 irreducible k-points): 7 s on 4 vCPUs (AMD EPYC).", "Together these used 21 vCPU-minutes."]}}